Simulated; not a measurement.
{"formula": "AuBe", "space_group": "P2_13", "property": "Bader charges", "method": {"name": "r²SCAN, with Bader's analysis of the density", "program": "our DFT code", "known_error": "In our tests on over 100 crystals, our DFT code's and VASP's mean charges of an element differed by 0.01 e in the median, and by about 0.3 e at most, in perchlorates, where our DFT code's match a calculation with all the electrons."}, "notes": ["A Bader charge is not an oxidation state: in a salt it's usually smaller, and in an alloy it also counts how the atoms share the space.", "Our own script averages the atoms' charges, and gives any maximum of the density on a bond between two like atoms of a non-metal or metalloid to those atoms.", "Electrons between the atoms, as in an electride, count as an atom's unless the density has a maximum there.", "The values leave out spin–orbit coupling."], "caution": "The crystal's structure or ground state is in some doubt; see the notes after the results.", "values": {"mean_charges_e": {"Au": -1.57, "Be": 1.57}, "mean_basin_volumes_Å3": {"Au": 23.2, "Be": 2.5}}, "structure": {"cell": {"a": 4.687}, "sites": [["Au", "4a", 0.0956, 0.0956, 0.0956], ["Be", "4a", 0.4039, 0.4039, 0.4039]], "relaxed_in": "r²SCAN", "starting_structure": "a measured one from the Crystallography Open Database"}, "ground_state": {"method": "r²SCAN", "program": "our DFT code", "energy_above_hull_meV_per_atom": 0, "magnetic_order": "none"}, "notes_on_the_results": {"notes": ["The remaining notes are on the crystal's structure and ground state.", "Learned potentials relaxed some other structures of this formula and put them higher, and DFT didn't calculate them, so one may still be lower."]}, "run_times": {"this_property": ["Our DFT code, r²SCAN single point with Bader charges (8 atoms, 864 k-points): 14 s on 4 vCPUs (AMD EPYC)."]}}